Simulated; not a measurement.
{"formula": "BaIn2O4", "space_group": "P2_1/c", "property": "formation and cohesive energy", "units": {"formation energy": "eV per atom", "cohesive energy": "eV per atom"}, "notes": ["These energies are for 0 K, without zero-point motion, and without spin–orbit coupling unless their method names it.", "The starting structure is a calculated one from the Materials Project, with 56 atoms in the primitive cell.", "A method without structure_from relaxed the crystal itself. Its time sums all of its runs on this crystal, with any search of magnetic orders. A method with structure_from starts from that ground state, whose runs its time leaves out, and so does one with relaxed_again_from, which then relaxes the crystal by its own method. Runs on elements and free atoms, which many crystals share, are mostly left out too. Machines differ, so like runs' times can differ severalfold. K-points are counted before symmetry."], "calculated": {"the local density approximation": [{"method": "LDA", "program": "our DFT code", "notes": ["Its PAW files were made for PBE, and in tests two programs' LDA formation energies typically differed by 0.01 eV per atom, and by 0.02 in oxides."], "values": {"formation energy": -2.193}, "vCPU_hours": 0.6, "longest_run": "Our DFT code, LDA relaxation (56 atoms, 12 k-points, 6 steps): 37 s on 16 vCPUs (AMD EPYC)"}], "GGAs": [{"method": "BLYP", "program": "our DFT code", "values": {"formation energy": -1.888}, "vCPU_hours": 0.64, "longest_run": "Our DFT code, BLYP single point (56 atoms, 50 k-points): 50 s on 16 vCPUs (Intel Xeon)"}, {"method": "PBE", "program": "VASP 6.6.1", "values": {"formation energy": -1.861}}, {"method": "PBE", "program": "our DFT code", "values": {"formation energy": -1.856}, "vCPU_hours": 0.58, "longest_run": "Our DFT code, PBE relaxation (56 atoms, 12 k-points, 7 steps): 40 s on 16 vCPUs (Intel Xeon)"}, {"method": "PBEsol", "program": "our DFT code", "values": {"formation energy": -1.955}, "vCPU_hours": 0.71, "longest_run": "Our DFT code, PBEsol single point with band energies (56 atoms, 12 k-points, bands at 47 k-points): 53 s on 16 vCPUs (Intel Xeon)"}, {"method": "PBEsol", "program": "VASP 6.6.1", "values": {"formation energy": -1.965}}, {"method": "revPBE", "program": "our DFT code", "values": {"formation energy": -1.711}, "vCPU_hours": 0.57, "longest_run": "Our DFT code, revPBE relaxation (56 atoms, 12 k-points, 7 steps): 39 s on 16 vCPUs (AMD EPYC)"}, {"method": "RPBE", "program": "our DFT code", "values": {"formation energy": -1.698}, "vCPU_hours": 0.75, "longest_run": "Our DFT code, RPBE single point (56 atoms, 50 k-points): 42 s on 16 vCPUs (AMD EPYC)"}], "GGAs with dispersion forces": [{"method": "BEEF-vdW", "program": "VASP 6.6.1", "values": {"formation energy": -1.906}}, {"method": "optB86b-vdW", "program": "VASP 6.6.1", "values": {"formation energy": -2.059}}, {"method": "optB88-vdW", "program": "VASP 6.6.1", "values": {"formation energy": -2.11}}, {"method": "PBE+D3", "program": "our DFT code", "values": {"formation energy": -1.952}, "vCPU_hours": 0.7, "longest_run": "Our DFT code, PBE+D3 relaxation (56 atoms, 12 k-points, 6 steps): 49 s on 16 vCPUs (Intel Xeon)"}, {"method": "rev-vdW-DF2", "program": "VASP 6.6.1", "values": {"formation energy": -2.037}}, {"method": "revPBE+D3", "program": "our DFT code", "values": {"formation energy": -1.891}, "vCPU_hours": 0.84, "longest_run": "Our DFT code, revPBE+D3 single point with band energies (56 atoms, 12 k-points, bands at 40 k-points): 73 s on 16 vCPUs (AMD EPYC)"}, {"method": "rVV10", "program": "VASP 6.6.1", "values": {"formation energy": -2.053}}, {"method": "vdW-DF-cx", "program": "VASP 6.6.1", "values": {"formation energy": -2.017}}, {"method": "vdW-DF2", "program": "VASP 6.6.1", "values": {"formation energy": -2.077}}, {"method": "vdW-DF3-opt2", "program": "VASP 6.6.1", "values": {"formation energy": -2.071}}], "meta-GGAs": [{"method": "LAK", "program": "VASP 6.6.1", "values": {"formation energy": -2.221}}, {"method": "MS2", "program": "VASP 6.6.1", "values": {"formation energy": -1.924}}, {"method": "revTPSS", "program": "VASP 6.6.1", "notes": ["In our tests this functional took one or more elements, which it isn't run on, to energies that seem too low by over 0.1 eV per atom. A compound could do the same."], "values": {"formation energy": -1.948}}, {"method": "r²SCAN", "program": "our DFT code", "values": {"formation energy": -2.15, "cohesive energy": 4.75}, "vCPU_hours": 0.53, "longest_run": "Our DFT code, r²SCAN single point (56 atoms, 12 k-points, spin-polarised): 1.8 min on 4 vCPUs (Intel Xeon Platinum 8375C)"}, {"method": "r²SCAN", "program": "VASP 6.6.1", "values": {"formation energy": -2.155, "cohesive energy": 4.73}}, {"method": "r²SCAN", "program": "ABINIT 10.8.3", "notes": ["With this program's PAW files, the formation energies of some oxides, nitrides and fluorides lay 0.04 to 0.07 eV per atom from another program's in tests."], "values": {"formation energy": -2.127}}, {"method": "r²SCAN+D3", "program": "our DFT code", "values": {"formation energy": -2.199}, "vCPU_hours": 0.76, "longest_run": "Our DFT code, r²SCAN+D3 relaxation (56 atoms, 12 k-points, 5 steps): 43 s on 16 vCPUs (Intel Xeon)"}, {"method": "r²SCAN+D4", "program": "our DFT code", "values": {"formation energy": -2.198}, "vCPU_hours": 0.91, "longest_run": "Our DFT code, r²SCAN+D4 single point with band energies (56 atoms, 12 k-points, bands at 47 k-points): 72 s on 16 vCPUs (Intel Xeon)"}, {"method": "r²SCAN+rVV10", "program": "our DFT code", "values": {"formation energy": -2.219, "cohesive energy": 4.92}, "vCPU_hours": 0.87, "longest_run": "Our DFT code, r²SCAN+rVV10 single point (56 atoms, 48 k-points): 66 s on 16 vCPUs (Intel Xeon)"}, {"method": "SCAN", "program": "VASP 6.6.1", "values": {"formation energy": -2.149}}], "hybrid functionals": [{"method": "B3LYP", "program": "our DFT code", "values": {"formation energy": -2.009}, "vCPU_hours": 2.4, "longest_run": "Our DFT code, B3LYP relaxation (56 atoms, 8 k-points, 6 steps): 2.3 min on 32 vCPUs (AMD EPYC)"}, {"method": "HSE06", "program": "our DFT code", "values": {"formation energy": -1.928}, "vCPU_hours": 2.0, "longest_run": "Our DFT code, r²SCAN single point with band energies (56 atoms, 12 k-points, bands at 47 k-points): 2.4 min on 4 vCPUs (Intel Xeon 6975P-C)"}, {"method": "HSE06", "program": "VASP 6.6.1", "values": {"formation energy": -1.941}}, {"method": "HSE06+D3", "program": "our DFT code", "values": {"formation energy": -2.047}, "vCPU_hours": 2.4, "longest_run": "Our DFT code, HSE06+D3 relaxation (56 atoms, 8 k-points, 5 steps): 94 s on 32 vCPUs (Intel Xeon)"}, {"method": "HSEsol", "program": "our DFT code", "values": {"formation energy": -2.019}, "vCPU_hours": 9.4, "longest_run": "Our DFT code, HSEsol relaxation (56 atoms, 8 k-points, 6 steps): 12 min on 32 vCPUs (AMD EPYC)"}, {"method": "PBE0", "program": "our DFT code", "values": {"formation energy": -1.957}, "vCPU_hours": 3.2, "longest_run": "Our DFT code, PBE0 relaxation (56 atoms, 8 k-points, 6 steps): 3.1 min on 32 vCPUs (Intel Xeon)"}, {"method": "r²SCAN0", "program": "our DFT code", "values": {"formation energy": -2.158}, "vCPU_hours": 3.5, "longest_run": "Our DFT code, r²SCAN0 relaxation (56 atoms, 8 k-points, 6 steps): 3.7 min on 32 vCPUs (AMD EPYC)"}, {"method": "r²SCANh", "program": "our DFT code", "values": {"formation energy": -2.152}, "vCPU_hours": 2.7, "longest_run": "Our DFT code, r²SCANh single point with band energies (56 atoms, 12 k-points, bands at 2 k-points): 2.0 min on 32 vCPUs (AMD EPYC)"}]}, "without_a_value": [{"methods": ["AM05 in VASP"], "why": "It ran, and gave no value of this that we count. Its report says: Elemental O couldn't be calculated in AM05, so there is no formation energy."}, {"methods": ["r²SCAN-L in VASP"], "why": "Our set-up doesn't run it."}, {"methods": ["OFR2 in VASP"], "why": "Our set-up doesn't run it."}], "notes_on_the_results": {"notes_on_several_methods": [{"methods": ["PBE+D3", "revPBE+D3", "rVV10", "r²SCAN+D3", "r²SCAN+D4", "HSE06+D3"], "note": "Its formation energy is from bcc Ba (space group Im-3m), fcc In (space group Fm-3m, not its usual form) and O₂ molecules."}]}}